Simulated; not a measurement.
{"formula": "SiH4Se", "space_group": "Amm2", "property": "relaxed structure and formation energy", "method": {"name": "r²SCAN+rVV10", "program": "dft", "known_error": "On molecular and organic crystals with hydrogen in our tests, none with a Hubbard U, it put 14 formation energies 0.1 eV per atom below their measured enthalpies, and made volumes 5% too small, on average. Its competing phases and elements may have used any of our builds. Put on one zero, their energies agreed within 0.13 meV per atom in nine of ten, but about one magnetic run in fifty ended in another state."}, "notes": ["A learned potential took the relaxation's first steps, and DFT finished it. No distortion of lower symmetry was looked for, except any that an order of spins or orbitals brings, so the crystal may be unstable against one.", "The hull is built from a list of measured and predicted phases of these elements, in the same method. Most of those were relaxed by a learned potential and then loosely by DFT, which in a few left the potential's cell as it was.", "The formation energy leaves out zero-point energy, which matters with so much hydrogen.", "A label such as H1 counts that element's sites, in the structure's order.", "Our list of phases has no other structure of this formula, so none was compared.", "The gap in r²SCAN+rVV10 is typically 20 to 30% too narrow, by our tests."], "structure": {"cell": {"a": 3.48, "b": 6.986, "c": 7.82}, "sites": [["Si", "2a", 0, 0, 0], ["H", "4d", 0, 0.1744, 0.1078], ["H", "4e", 0.5, 0.0535, 0.3678], ["Se", "2b", 0.5, 0, 0.8114]], "relaxed_in": "r²SCAN+rVV10", "before_relaxation": {"source": "a calculated one from the Alexandria database", "space_group": "Amm2", "cell": {"a": 3.493, "b": 6.91, "c": 7.703}, "sites": [["Si", "2a", 0, 0, 0], ["H", "4d", 0, 0.1776, 0.1097], ["H", "4e", 0.5, 0.0546, 0.3643], ["Se", "2b", 0.5, 0, 0.8065]]}}, "values": {"formation_energy_eV_per_atom": -0.119, "energy_above_hull_meV_per_atom": 18, "cohesive_energy_eV_per_atom": 2.93, "band_gap_eV": 3.45, "gap_is_direct": true, "least_direct_gap_eV": 3.45, "density_g_per_cm3": 1.94, "volume_Å3_per_atom": 15.84, "magnetic_order": "none", "dimensions_of_bonding": 1, "is_polar": true, "nearest_neighbours_Å": {"H–H": 0.75, "Si–H": 1.48, "Si–Se": 2.28}, "neighbours": {"Si": "2 H at 1.48 Å (111° apart) and 2 Se at 2.28 Å (Se–Si–Se 99°) [SiH₂Se₂ tetrahedron, angles 99 to 112°]", "H1": "1 Si at 1.48 Å", "H2": "1 H at 0.75 Å", "Se": "2 Si at 2.28 Å (99° apart)"}, "shortest_distances_of_other_pairs_Å": {"Si–Si": 3.48}, "lowest_mixture_of_other_formulas": [{"formula": "Si2H6Se", "space_group": "P4_32_12", "share_of_atoms": 0.375, "formation_energy_eV_per_atom": -0.094, "structure_is_from": "the Materials Project"}, {"formula": "H2", "space_group": "I4/mmm", "share_of_atoms": 0.333, "formation_energy_eV_per_atom": -0.004, "structure_is_from": "the Materials Project"}, {"formula": "Si2H2Se3", "space_group": "P-42_1c", "share_of_atoms": 0.292, "formation_energy_eV_per_atom": -0.344, "structure_is_by_analogy": true}], "energy_above_that_mixture_meV_per_atom": 18}, "notes_on_the_results": {"notes": ["Through its 2 H and 2 Se, Si shares corners with 2 Si (Si–Se–Si 99°).", "The strongest bonds, judged by their lengths, form chains and separate H₂ groups, and the shortest contact between those is H–H at 2.81 Å.", "The formation energy is relative to diamond Si, H₂ molecules and trigonal Se.", "No moments survive from a start with parallel spins.", "The band gap is direct, at the zone-boundary point k = (0, 0, 1). Here k is in the reciprocal axes of the conventional cell."]}, "run_times": {"relaxation_and_ground_state": ["The learned potential PET-MAD, first guess at the structure, which DFT may not use (6 atoms): 11 s on 4 vCPUs (Intel Xeon).", "r²SCAN+rVV10 single point (6 atoms, 90 k-points, spin-polarised): 4 s on 4 vCPUs (AMD EPYC).", "r²SCAN+rVV10 relaxation (6 atoms, 90 k-points, 10 steps): 6 s on 4 vCPUs (AMD EPYC).", "r²SCAN+rVV10 relaxation (6 atoms, 384 k-points, 2 steps): 5 s on 16 vCPUs (Intel Xeon).", "r²SCAN+rVV10 single point with band energies, 2 runs (6 atoms, 120 k-points): 4 s (bands at 121 k-points) and 5 s (bands at 4 k-points) on 4 vCPUs.", "Together these used 3.3 vCPU-minutes."]}}